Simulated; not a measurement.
{"formula": "Sn3P4", "space_group": "C2/m", "property": "plasma frequency and Fermi velocity", "method": {"name": "r²SCAN", "program": "The DFT code and BoltzTraP2 26.3.1", "known_error": "In our tests on 28 metals, its plasma frequencies missed the measured ones by 13% in the median and were mostly too high, most of all in the magnets Fe and FeSn, at 1.7 and 2.6 times the measured."}, "notes": ["BoltzTraP2 interpolated the bands from 952 irreducible k-points. The sums over the Fermi surface are at 300 K, without spin–orbit coupling. The plasma frequency is Drude's, unscreened. All electrons are taken to have one mean free path λ, which isn't calculated. Correlations that make electrons heavier are left out."], "values": {"plasma_frequency_eV": 4.8, "rms_fermi_velocity_1e5_m_per_s": 8.82, "resistivity_times_mean_free_path_1e-16_ohm_m2": 20.2, "lowest_plasma_frequency_eV": 2.0, "highest_plasma_frequency_eV": 6.26, "resistivity_times_mean_free_path_along_best_axis_1e-16_ohm_m2": 12.0, "resistivity_times_mean_free_path_along_worst_axis_1e-16_ohm_m2": 99.6}, "structure": {"cell": {"a": 14.151, "b": 3.876, "c": 6.568, "beta": 116.66}, "sites": [["Sn", "2a", 0, 0, 0], ["Sn", "4i", 0.311, 0, 0.2712], ["P", "4i", 0.0676, 0, 0.4689], ["P", "4i", 0.3528, 0, 0.9272]], "relaxed_in": "r²SCAN", "starting_structure": "a calculated one from the Open Quantum Materials Database"}, "ground_state": {"method": "r²SCAN", "program": "dft", "energy_above_hull_meV_per_atom": 88, "magnetic_order": "none"}, "notes_on_the_results": {"notes": ["The plasma frequency is 6.26 eV along b, 5.11 normal to the bc plane and 2.00 along c, with a root mean square of 4.80. On their own k-mesh, these sums have 0.26 states per eV and atom at the Fermi level.", "The resistivity times λ is 12.0 × 10⁻¹⁶ Ω m² along b, 18.1 normal to the bc plane and 99.6 along c, with a harmonic mean of 20.2.", "The remaining notes are on the crystal's structure and ground state.", "Another structure of this formula, one built by analogy with a form of Sn₃As₄, in space group P-43m, lies 7 meV per atom below the crystal."]}, "run_times": {"this_property": ["r²SCAN single point with band energies, 5 runs (7 atoms, 288 k-points): from 13 s (bands at 320 k-points) to 20 s (bands at 952 k-points) on 16 vCPUs (Intel Xeon), summing to 77 s.", "BoltzTraP2, band interpolation and Boltzmann transport, 3 runs (7 atoms, 3 bands): from 5 s (137 irreducible k-points) to 7 s (952 irreducible k-points) on 4 vCPUs (AMD EPYC), summing to 17 s.", "Together these used 22 vCPU-minutes."]}}